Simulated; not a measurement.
{"formula": "TiAsO4", "space_group": "Cm", "property": "band gap under pressure", "method": {"name": "r²SCAN+U (U = 1.4 eV on Ti), from cells of slightly less and more volume with the shape and atoms relaxed, at 0 K", "program": "dft", "known_error": "In our tests of r²SCAN on nine mostly stiff crystals without moments, the gap's dE/d ln V was on average 1.0 eV from the measured one and its dE/dP 7 meV per GPa, though a soft crystal's error per GPa can be many times that."}, "notes": ["The remaining notes are on the crystal's structure and ground state.", "In our tests on oxides, the gap in r²SCAN with a U missed measured ones by 0.5 eV on average, and was about as often too wide as too narrow."], "caution": "Some of these results are doubtful; see the notes after them.", "values": {"gap_slope_with_pressure_meV_per_GPa": null, "gap_slope_with_log_volume_eV": null, "least_direct_gap_slope_with_log_volume_eV": -2.03, "hydrostatic_bulk_modulus_GPa": 80.8}, "structure": {"cell": {"a": 8.285, "b": 6.363, "c": 6.348, "beta": 110.56}, "sites": [["Ti", "2a", 0, 0, 0], ["Ti", "2a", 0.4617, 0, 0.175], ["As", "2a", 0.5403, 0, 0.7558], ["As", "2a", 0.9125, 0, 0.4255], ["O", "2a", 0.0339, 0, 0.699], ["O", "2a", 0.2392, 0, 0.1412], ["O", "2a", 0.7039, 0, 0.3878], ["O", "2a", 0.76, 0, 0.8801], ["O", "4b", 0.476, 0.3082, 0.2851], ["O", "4b", 0.4909, 0.1842, 0.9408]], "relaxed_in": "r²SCAN+U (U = 1.4 eV on Ti)", "starting_structure": "a calculated one from the Alexandria database"}, "ground_state": {"method": "r²SCAN+U", "program": "dft", "energy_above_hull_meV_per_atom": 64, "band_gap_eV": 3.18, "magnetic_order": "none"}, "notes_on_the_results": {"notes": ["With 2% less and more volume (steps of 0.02 in ln V), and the shape and atoms relaxed, the pressure changes by +1.66 and −1.57 GPa, which is a bulk modulus of 80.8 GPa. Each 1% of volume changes a by 0.29%, b by 0.20% and c by 0.35%, and the angles too.", "The r²SCAN+U gap changes by +28 meV when squeezed and by −37 meV when stretched. Those make no single slope. The squeezed side alone gives a dE/d ln V of −1.42 eV and the stretched side −1.86, and neither counts as a result.", "The least direct gap changes by +37 meV when squeezed and by −44 meV when stretched, so its dE/d ln V is −2.03 eV and its dE/dP is 25.1 meV per GPa.", "Its elastic constants didn't settle whether the structure is mechanically stable, and these results are for it with its symmetry kept."]}, "run_times": {"this_property": ["r²SCAN+U relaxation in a fixed cell, 7 runs (12 atoms, 245 k-points): from 18 s (3 steps) to 58 s (7 steps) on 16 vCPUs, summing to 4.2 min.", "r²SCAN+U single point with band energies, 3 runs (12 atoms, 245 k-points, bands at 81 k-points): 7 to 13 s each on 16 vCPUs, summing to 32 s.", "Together these used 75 vCPU-minutes."]}}